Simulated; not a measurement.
{"material": "amorphous La₀.₇Al₀.₃O₁.₅ on GaN", "family": "amorphous insulators on GaN and silicon carbide", "design": {"channel": "GaN", "host": "La", "guest": "Al", "share": 0.3, "nitrogen": 0}, "what": "one cell of amorphous La₀.₇Al₀.₃O₁.₅", "formula": "Al12La28O60", "method": "Quenched from the melt with the learned potential PET-MAD, which also gave the vibrations, and relaxed with its cell in r²SCAN (our DFT code). The gap with vibrations is from one snapshot, so its difference from the gap at rest is noisy. A gap is at Γ. It passes over one filled level for every 20 anions, and up to as many empty ones that are spread over fewer than ten atoms. The optical permittivity is from r²SCAN in VASP.", "check_against_measurements": {"summary": "Barriers for holes were compared with 18 photoemission values from three groups, mostly of simple oxides on GaN. A change of insulator within one group's values was 0.63 eV off, against 1.03 eV for predicting no change, but among the metal oxides alone it was hardly better than predicting no change. Barriers for electrons failed the same check (1.6 eV off, no better than no change), and oxynitrides, the interface's own dipole and the other properties are unchecked.", "properties": {"barrier for holes": {"bar": "missed, with an error in a change of 0.63 eV, where 0.5 was allowed and predicting no change gives 1.03", "least_change_taken_as_resolved": "0.65 eV"}}, "failed": {"barrier for electrons": "an error in a change of 1.63 eV, against a bar of 0.50 and 1.60 for predicting no change"}}, "known_limit": "Against 12 measured cases on GaN and SiC, ten of this method's conduction edges were within about 0.8 eV, as often high as low. MgO's was about 3 eV too low, and that of an oxide of Al and Ti 1.5 eV too high. So a change in the barrier for electrons between insulators was no better than predicting none.", "caveats": ["By our own rule, a cell is partly crystallised if its cations' strongest Bragg peak is over half a perfect crystal's. Glassy ones have 0.15 to 0.4 of it, and some lie between.", "The hybrid's gaps of these glasses can miss those of real films by about 2 eV either way. Silica's is 9.9 eV against a measured 8.9 (Afanas'ev and Stesmans, 2000), and MgO's barriers on GaN are 2.3 eV for holes and 0.1 for electrons, against a measured 1.2 and 2.8 (Supardan and colleagues, 2019)."], "quench_ps": 13.8, "partly_crystallised": false, "density_g_cm3": 5.344, "optical_permittivity_zz": 3.761, "gap_ev": {"r2scan": 4.074, "hse06": 5.131, "dielectric_dependent_pbe0": 6.011, "dielectric_dependent_pbe0_with_vibrations": 5.779}, "cations": {"Al": {"anions_around": 4.0, "median_bond_angstrom": 1.765}, "La": {"anions_around": 6.5, "median_bond_angstrom": 2.48}}, "largest_force_left_ev_angstrom": 0.048, "structure_from_learned_potential": {"lattice_angstrom": [[11.682, 0.0, 0.0], [0.0, 11.682, 0.0], [0.0, 0.0, 11.682]], "sites_fractional": [["O", 0.2015, 0.0318, 0.2938], ["Al", 0.6042, 0.9926, 0.2933], ["La", 0.4465, 0.9212, 0.7754], ["Al", 0.711, 0.1973, 0.4139], ["O", 0.7239, 0.1175, 0.8113], ["O", 0.4112, 0.7089, 0.0882], ["O", 0.2795, 0.2783, 0.623], ["Al", 0.0676, 0.4444, 0.267], ["Al", 0.7199, 0.0741, 0.954], ["La", 0.39, 0.4403, 0.7402], ["O", 0.9018, 0.9144, 0.3852], ["O", 0.9505, 0.4761, 0.1783], ["La", 0.315, 0.9652, 0.4614], ["La", 0.9034, 0.3742, 0.4538], ["O", 0.3338, 0.7358, 0.842], ["O", 0.1396, 0.8212, 0.5254], ["O", 0.9627, 0.9309, 0.8687], ["O", 0.5865, 0.3762, 0.8058], ["La", 0.529, 0.3578, 0.2926], ["O", 0.8541, 0.1864, 0.3724], ["La", 0.7512, 0.5538, 0.2513], ["Al", 0.8557, 0.87, 0.2475], ["O", 0.7238, 0.6051, 0.744], ["O", 0.3962, 0.8367, 0.5912], ["O", 0.4039, 0.3317, 0.1412], ["La", 0.5154, 0.7346, 0.4657], ["O", 0.2387, 0.9409, 0.8027], ["La", 0.2575, 0.6993, 0.6299], ["O", 0.9015, 0.3795, 0.9018], ["La", 0.0156, 0.086, 0.4032], ["O", 0.4929, 0.9666, 0.1941], ["O", 0.6352, 0.8248, 0.6899], ["La", 0.7602, 0.9473, 0.5472], ["O", 0.1634, 0.8235, 0.0115], ["O", 0.7176, 0.9196, 0.221], ["O", 0.3498, 0.2808, 0.3907], ["O", 0.0493, 0.5158, 0.4016], ["La", 0.277, 0.8843, 0.1614], ["O", 0.4418, 0.113, 0.8272], ["O", 0.5638, 0.7013, 0.8877], ["O", 0.2121, 0.4589, 0.2328], ["La", 0.2542, 0.4371, 0.0277], ["La", 0.0619, 0.9379, 0.6813], ["O", 0.924, 0.0598, 0.5973], ["La", 0.246, 0.2146, 0.2194], ["O", 0.0927, 0.1643, 0.759], ["Al", 0.2007, 0.8073, 0.8701], ["O", 0.8214, 0.3636, 0.637], ["O", 0.1986, 0.5089, 0.6771], ["Al", 0.4237, 0.668, 0.9431], ["O", 0.6012, 0.9104, 0.4213], ["O", 0.8068, 0.5689, 0.4588], ["La", 0.0272, 0.5368, 0.8057], ["O", 0.8963, 0.8103, 0.6205], ["O", 0.0618, 0.2938, 0.2971], ["O", 0.1161, 0.556, 0.9672], ["O", 0.3271, 0.3174, 0.8843], ["O", 0.9421, 0.9004, 0.1264], ["O", 0.6613, 0.398, 0.1056], ["La", 0.6679, 0.475, 0.5872], ["O", 0.7514, 0.9235, 0.9654], ["O", 0.8967, 0.6429, 0.9097], ["O", 0.1637, 0.7226, 0.2262], ["O", 0.1058, 0.7367, 0.7732], ["O", 0.5055, 0.6097, 0.6498], ["La", 0.6077, 0.8062, 0.08], ["La", 0.5753, 0.1906, 0.6992], ["La", 0.5224, 0.3049, 0.9834], ["La", 0.0215, 0.6956, 0.092], ["O", 0.5987, 0.1195, 0.0299], ["Al", 0.3929, 0.2387, 0.5283], ["La", 0.733, 0.5152, 0.9325], ["O", 0.3208, 0.5894, 0.4673], ["Al", 0.1499, 0.2009, 0.626], ["O", 0.6974, 0.1383, 0.5514], ["Al", 0.4754, 0.0364, 0.0597], ["O", 0.4768, 0.9163, 0.9712], ["O", 0.8797, 0.7197, 0.2632], ["Al", 0.5968, 0.6865, 0.7408], ["La", 0.2118, 0.4283, 0.4863], ["O", 0.6959, 0.3505, 0.4072], ["La", 0.3319, 0.6236, 0.2685], ["O", 0.052, 0.29, 0.5563], ["O", 0.6096, 0.1424, 0.3185], ["O", 0.3758, 0.8056, 0.3412], ["O", 0.335, 0.0896, 0.0724], ["O", 0.433, 0.1005, 0.5623], ["O", 0.8599, 0.1137, 0.0089], ["La", 0.97, 0.716, 0.4479], ["O", 0.4124, 0.5199, 0.9306], ["O", 0.5506, 0.5633, 0.3266], ["O", 0.4953, 0.3422, 0.5746], ["La", 0.8911, 0.2098, 0.7343], ["La", 0.8253, 0.792, 0.8058], ["Al", 0.9012, 0.9665, 0.9997], ["O", 0.7192, 0.6444, 0.084], ["La", 0.2456, 0.1379, 0.8928], ["O", 0.135, 0.2623, 0.0454], ["O", 0.1651, 0.0739, 0.5474], ["La", 0.9417, 0.294, 0.0705]]}, "structure_after_r2scan": {"lattice_angstrom": [[11.804, -0.267, 0.166], [-0.267, 11.742, -0.386], [0.166, -0.386, 11.618]], "sites_fractional": [["O", 0.2081, 0.0356, 0.2917], ["Al", 0.6069, 0.9853, 0.2989], ["La", 0.4414, 0.9102, 0.7857], ["Al", 0.7236, 0.1996, 0.4126], ["O", 0.7235, 0.1039, 0.7952], ["O", 0.3989, 0.7062, 0.0879], ["O", 0.2829, 0.2845, 0.618], ["Al", 0.0732, 0.4463, 0.2769], ["Al", 0.7235, 0.0618, 0.9368], ["La", 0.3955, 0.4401, 0.7386], ["O", 0.8959, 0.9174, 0.3821], ["O", 0.948, 0.4553, 0.2011], ["La", 0.3076, 0.9618, 0.4649], ["La", 0.9121, 0.3832, 0.4581], ["O", 0.3073, 0.7412, 0.8384], ["O", 0.1377, 0.8278, 0.5252], ["O", 0.9733, 0.9278, 0.8727], ["O", 0.5872, 0.3661, 0.819], ["La", 0.54, 0.3573, 0.2928], ["O", 0.8675, 0.1943, 0.3719], ["La", 0.7513, 0.5528, 0.2456], ["Al", 0.8497, 0.8664, 0.244], ["O", 0.7137, 0.6139, 0.7598], ["O", 0.3857, 0.8376, 0.5971], ["O", 0.4097, 0.3554, 0.1458], ["La", 0.5145, 0.738, 0.4783], ["O", 0.2259, 0.9412, 0.8005], ["La", 0.2413, 0.7005, 0.628], ["O", 0.899, 0.3635, 0.895], ["La", 0.0183, 0.0871, 0.4021], ["O", 0.4955, 0.9664, 0.1991], ["O", 0.6274, 0.8203, 0.6714], ["La", 0.7598, 0.9504, 0.5577], ["O", 0.154, 0.8258, 0.0141], ["O", 0.7113, 0.9032, 0.2189], ["O", 0.3595, 0.2891, 0.3885], ["O", 0.0605, 0.5284, 0.4131], ["La", 0.2814, 0.8783, 0.1603], ["O", 0.4419, 0.1042, 0.8218], ["O", 0.5336, 0.7315, 0.8758], ["O", 0.212, 0.4617, 0.2294], ["La", 0.2615, 0.4387, 0.0271], ["La", 0.0583, 0.9518, 0.6794], ["O", 0.9278, 0.064, 0.5948], ["La", 0.2516, 0.2211, 0.2211], ["O", 0.096, 0.1711, 0.7671], ["Al", 0.1777, 0.8143, 0.8673], ["O", 0.8297, 0.3926, 0.646], ["O", 0.2053, 0.5091, 0.6806], ["Al", 0.3988, 0.6848, 0.9356], ["O", 0.6075, 0.9112, 0.4274], ["O", 0.8167, 0.5732, 0.4544], ["La", 0.0343, 0.5142, 0.8055], ["O", 0.8961, 0.8155, 0.6145], ["O", 0.0835, 0.305, 0.3284], ["O", 0.1066, 0.5313, 0.9777], ["O", 0.3361, 0.312, 0.8847], ["O", 0.9336, 0.9014, 0.1228], ["O", 0.6667, 0.3908, 0.106], ["La", 0.6738, 0.4833, 0.5788], ["O", 0.7525, 0.9127, 0.9504], ["O", 0.9015, 0.6224, 0.9119], ["O", 0.1654, 0.7193, 0.2236], ["O", 0.0822, 0.731, 0.7737], ["O", 0.5113, 0.6035, 0.647], ["La", 0.6028, 0.8007, 0.0705], ["La", 0.5713, 0.1868, 0.6927], ["La", 0.516, 0.2822, 0.9876], ["La", 0.0241, 0.6921, 0.0896], ["O", 0.6024, 0.1008, 0.0175], ["Al", 0.3969, 0.243, 0.5221], ["La", 0.7327, 0.4969, 0.9259], ["O", 0.3232, 0.5921, 0.4681], ["Al", 0.1492, 0.2113, 0.6334], ["O", 0.7145, 0.1532, 0.5544], ["Al", 0.4775, 0.0329, 0.0693], ["O", 0.4333, 0.9104, 0.9881], ["O", 0.8795, 0.7189, 0.2522], ["Al", 0.5945, 0.6931, 0.7408], ["La", 0.2148, 0.4243, 0.4858], ["O", 0.7074, 0.3507, 0.4073], ["La", 0.3308, 0.6263, 0.2709], ["O", 0.0495, 0.3005, 0.5801], ["O", 0.624, 0.1348, 0.3208], ["O", 0.3794, 0.8073, 0.3433], ["O", 0.3629, 0.1223, 0.0745], ["O", 0.4328, 0.1069, 0.5462], ["O", 0.8558, 0.1089, 0.0036], ["La", 0.9703, 0.7219, 0.4394], ["O", 0.3914, 0.538, 0.9126], ["O", 0.5668, 0.5573, 0.3422], ["O", 0.5061, 0.3399, 0.5754], ["La", 0.8842, 0.2227, 0.7207], ["La", 0.8552, 0.7688, 0.802], ["Al", 0.8969, 0.9638, 0.9989], ["O", 0.6993, 0.639, 0.0763], ["La", 0.2455, 0.1346, 0.8957], ["O", 0.1391, 0.2536, 0.051], ["O", 0.1622, 0.0844, 0.5458], ["La", 0.947, 0.2909, 0.0604]]}, "run_times": ["r²SCAN and HSE06 on the channel's crystal in our DFT code (4 atoms): 11 s on 16 vCPUs (Intel Xeon).", "melt, quench and vibrations of the glass with PET-MAD, 6 runs (100 atoms): 1,392 to 1,941 s each on 4 vCPUs (AMD EPYC).", "r²SCAN relaxation of the glass in our DFT code, 6 runs (100 atoms): 110 to 1,092 s each on 16 vCPUs (AMD EPYC, Intel Xeon).", "levels of the glass in our DFT code, once with HSE06 and twice with dielectric-dependent PBE0, 6 runs (100 atoms): 223 to 820 s each on 16 vCPUs (AMD EPYC, Intel Xeon).", "melt and quench of the insulator on the channel with PET-MAD, 10 runs (277 atoms): 650 to 2,382 s each on 16 vCPUs (AMD EPYC, Intel Xeon).", "r²SCAN relaxation of the stack in our DFT code, 10 runs (367 atoms): 335 to 1,178 s each on 16 vCPUs (AMD EPYC, Intel Xeon)."]}